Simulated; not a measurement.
{"formula": "YFeIrO6", "space_group": "P-31c", "property": "orbital make-up of the electronic states", "method": {"name": "r²SCAN+U (U = 2.5 eV on Fe), with Löwdin's projections of the states", "program": "our DFT code", "known_error": "In our tests on eleven compounds of Cr to Ni, VASP's U, which acts on other orbitals than our DFT code's, gave the d states 1 to 9 points more of the valence edge, in one made the lowest empty state another band's, and moved the d states' centre up by up to 0.4 eV and the anion's p down by up to 0.6 in the five where those were compared, while another choice of orbitals often changes a share by 10 to 60% of itself."}, "notes": ["Our DFT code projects the states on free atoms' orbitals, made orthogonal by Löwdin's method, and our own script averages over energy, so counts and shares are approximate.", "A shell's centre is the mean energy of the middle 80% of its filled states, over all its element's atoms, and its marks are the means around their 10% and 90% points. Its count includes its share of the bonds, so a formally empty shell has one too.", "What a shell has below the lowest energy that is counted, as in the 2s bands of N, O and F, is left out, so its count can be short.", "Energies are from the valence-band top, and states are counted down to −12 eV. A shell may have gaps between its marks, so its centre is a mean and needn't be a level. Weight in a distant band can pull a mark far out, and the centre too.", "The U lowers the filled states of the shell that it acts on and raises the empty ones, so these figures depend on its size.", "The shares of the highest filled and the lowest empty state are means over any states that are degenerate with them. Those within 0.3 eV can differ, since a flatter band nearby can outweigh that state.", "The rest of the states lies in shells that aren't named, such as most elements' outer s, or in no orbital, as between the atoms. Most metals' empty p shells aren't projected on, so their neighbours' counts and shares take in part of that weight.", "The d shell of Y is wide enough to take in part of the neighbours' states, so its weight in the filled states can be too high.", "These states are calculated without spin–orbit coupling, which would split Ir 5d.", "The remaining notes are on the crystal's structure and ground state.", "The magnetic orders were compared without spin–orbit coupling, which is strong on Ir, and can change which is lowest.", "r²SCAN+U can choose the wrong magnetic order, or give one to a crystal that really has none."], "caution": "The crystal's structure or ground state is in some doubt; see the notes after the results.", "structure": {"cell": {"a": 5.292, "c": 8.571}, "sites": [["Y", "2c", "1/3", "2/3", 0.25], ["Fe", "2b", 0, 0, 0], ["Ir", "2d", "2/3", "1/3", 0.25], ["O", "12i", 0.0434, 0.353, 0.6228]], "relaxed_in": "r²SCAN+U (U = 2.5 eV on Fe)", "starting_structure": "a calculated one from the Alexandria database"}, "values": {"filled_shells": {"Y 4d": {"electrons_per_atom": 1.2, "centre_eV": -3.81, "lower_mark_eV": -6.7, "upper_mark_eV": -1.5}, "Fe 3d": {"electrons_per_atom": 5.6, "centre_eV": -6.54, "lower_mark_eV": -7.8, "upper_mark_eV": -2.6}, "Ir 5d": {"electrons_per_atom": 6.1, "centre_eV": -5.25, "lower_mark_eV": -7.1, "upper_mark_eV": -0.8}, "O 2p": {"electrons_per_atom": 4.9, "centre_eV": -3.24, "lower_mark_eV": -6.6, "upper_mark_eV": -1.0}}, "shares_within_0.3_eV_of_the_valence_band_top_percent": {"O 2p": 65, "Ir 5d": 29, "Fe 3d": 3, "Y 4d": 1, "the rest": 2}, "shares_within_0.3_eV_of_the_conduction_band_bottom_percent": {"Ir 5d": 48, "O 2p": 45, "Y 4d": 2, "Fe 3d": 1, "the rest": 4}, "shares_of_the_highest_filled_state_percent": {"O 2p": 66, "Ir 5d": 28, "Fe 3d": 3, "Y 4d": 1, "the rest": 2}, "shares_of_the_lowest_empty_state_percent": {"Ir 5d": 53, "O 2p": 40, "Y 4d": 2, "the rest": 5}, "other_spins_edge_below_the_valence_band_top_eV": 0.51, "other_spins_edge_above_the_conduction_band_bottom_eV": 1.23, "top_and_bottom_have_opposite_spins": true}, "ground_state": {"method": "r²SCAN+U", "program": "our DFT code", "energy_above_hull_meV_per_atom": 168, "magnetic_order": "ferrimagnetic"}, "notes_on_the_results": {"notes": ["The remaining notes are on the crystal's structure and ground state.", "The electrons with a U may settle in several states, and this is the lowest that a search found in this cell.", "The crystal has moments on Ir, which has no U, and in our tests on such compounds so narrow a gap in r²SCAN+U was typically a seventh of HSE06's."]}, "run_times": {"this_property": ["Our DFT code, r²SCAN+U single point with density of states (18 atoms, 196 k-points, 1,008-point k-mesh for the density of states, spin-polarised): 33 s on 16 vCPUs (AMD EPYC)."]}}